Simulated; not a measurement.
{"series": "A free film of a compound in the phase tetragonal (P4₂/nmc) with (100) faces, 8 layers of cations thick, at its crystal's own lattice, with 3 × (O replaced by NH) on each face of the cell", "what_changes": "the compound", "about": "These values are gathered from the members' own records, and the series may have further members that aren't given here. A pair of members is compared in the methods that have both. The methods disagree on it if two put it in opposite orders, each by more than any stated margin, and it's otherwise too close to tell if one is within that margin. Signs are counted likewise. A percentage is null where the mean size is within the margin. Agreement between methods doesn't show that they're right.", "quantities": [{"quantity": "the mean surface energy of its two faces, against free NH3 and H2O at 0 K, in J/m²", "methods_and_checks": ["Single points, in VASP unless another code is named, on r²SCAN+rVV10 structures that the learned potential PET-MAD searched, at 0 K with static nuclei. One-shot HSE06 is HSE06's energy and levels on r²SCAN+rVV10's orbitals, without self-consistency. It hasn't been checked against measurements. A search with twice the effort, from another seed, found a lower form, by over 0.02 J/m², in 3 of 34 films with an ending or moved ions that keep their phase. The largest gain was 0.09 J/m², or 8% of their mean surface energy. The records give the forms so found, but a film with no such start may have missed as much."], "members": [{"member": "HfO2", "note": "A film that we count as having left this phase is 0.13 J/m² lower in r²SCAN+rVV10. Any faces with which it leaves its phase are passed over, so its faces needn't be those that it has at other thicknesses.", "r²SCAN+rVV10": 3.094, "r²SCAN": 2.872, "PBEsol": 2.6, "LDA": 2.871, "one-shot HSE06": 2.618, "HSE06": 2.613}, {"member": "ZrO2", "note": "A film that we count as having left this phase is 0.08 J/m² lower in r²SCAN+rVV10.", "r²SCAN+rVV10": 3.018, "r²SCAN": 2.816, "PBEsol": 2.573, "LDA": 2.838, "one-shot HSE06": 2.601, "HSE06": 2.602}, {"member": "Hf0.5Zr0.5O2", "note": "A film that we count as having left this phase is 0.11 J/m² lower in r²SCAN+rVV10. Any faces with which it leaves its phase are passed over, so its faces needn't be those that it has at other thicknesses. The bare film that its change counts from is only metastable, 0.30 J/m² over one that has left the phase, in r²SCAN+rVV10.", "r²SCAN+rVV10": 3.042, "r²SCAN": 2.83, "PBEsol": 2.574, "LDA": 2.844, "one-shot HSE06": 2.603, "HSE06": 2.603}], "agreement": {"margin": 0.02, "all methods": {"on_each_member's_sign": {"agree": 3, "disagree": 0}, "on_each_pair's_order": {"agree": 0, "disagree": 0, "too_close_to_tell": 3}}, "r²SCAN against r²SCAN+rVV10": {"on_each_member's_sign": {"agree": 3, "disagree": 0}, "on_each_pair's_order": {"agree": 2, "disagree": 0, "too_close_to_tell": 1}, "mean_difference": -0.212, "mean_absolute_difference_as_percent_of_the_mean_size": 6.9, "mean_absolute_difference_in_changes_between_members_as_percent_of_their_mean_size": 26.3}, "PBEsol against r²SCAN+rVV10": {"on_each_member's_sign": {"agree": 3, "disagree": 0}, "on_each_pair's_order": {"agree": 2, "disagree": 0, "too_close_to_tell": 1}, "mean_difference": -0.469, "mean_absolute_difference_as_percent_of_the_mean_size": 15.4, "mean_absolute_difference_in_changes_between_members_as_percent_of_their_mean_size": 64.5}, "LDA against r²SCAN+rVV10": {"on_each_member's_sign": {"agree": 3, "disagree": 0}, "on_each_pair's_order": {"agree": 2, "disagree": 0, "too_close_to_tell": 1}, "mean_difference": -0.2, "mean_absolute_difference_as_percent_of_the_mean_size": 6.6, "mean_absolute_difference_in_changes_between_members_as_percent_of_their_mean_size": 56.6}, "one-shot HSE06 against r²SCAN+rVV10": {"on_each_member's_sign": {"agree": 3, "disagree": 0}, "on_each_pair's_order": {"agree": 0, "disagree": 0, "too_close_to_tell": 3}, "mean_difference": -0.444, "mean_absolute_difference_as_percent_of_the_mean_size": 14.6, "mean_absolute_difference_in_changes_between_members_as_percent_of_their_mean_size": 77.6}, "HSE06 against r²SCAN+rVV10": {"on_each_member's_sign": {"agree": 3, "disagree": 0}, "on_each_pair's_order": {"agree": 0, "disagree": 0, "too_close_to_tell": 3}, "mean_difference": -0.445, "mean_absolute_difference_as_percent_of_the_mean_size": 14.6, "mean_absolute_difference_in_changes_between_members_as_percent_of_their_mean_size": 85.5}}}, {"quantity": "the film's energy over the compound's usual crystal, against free NH3 and H2O at 0 K, in meV per cation", "methods_and_checks": ["Single points, in VASP unless another code is named, on r²SCAN+rVV10 structures that the learned potential PET-MAD searched, at 0 K with static nuclei. One-shot HSE06 is HSE06's energy and levels on r²SCAN+rVV10's orbitals, without self-consistency. It hasn't been checked against measurements. A search with twice the effort, from another seed, found a lower form, by over 0.02 J/m², in 3 of 34 films with an ending or moved ions that keep their phase. The largest gain was 0.09 J/m², or 8% of their mean surface energy. The records give the forms so found, but a film with no such start may have missed as much."], "members": [{"member": "HfO2", "note": "A film that we count as having left this phase is 0.13 J/m² lower in r²SCAN+rVV10. Any faces with which it leaves its phase are passed over, so its faces needn't be those that it has at other thicknesses.", "r²SCAN+rVV10": 1015.5, "r²SCAN": 971.4, "PBEsol": 880.7, "LDA": 938.3, "one-shot HSE06": 906.5, "HSE06": 904.4}, {"member": "ZrO2", "note": "A film that we count as having left this phase is 0.08 J/m² lower in r²SCAN+rVV10.", "r²SCAN+rVV10": 941.7, "r²SCAN": 901.6, "PBEsol": 829.7, "LDA": 883.1, "one-shot HSE06": 855.8, "HSE06": 854.9}, {"member": "Hf0.5Zr0.5O2", "note": "A film that we count as having left this phase is 0.11 J/m² lower in r²SCAN+rVV10. Any faces with which it leaves its phase are passed over, so its faces needn't be those that it has at other thicknesses. The bare film that its change counts from is only metastable, 0.30 J/m² over one that has left the phase, in r²SCAN+rVV10.", "r²SCAN+rVV10": 975.0, "r²SCAN": 932.8, "PBEsol": 851.7, "LDA": 907.5, "one-shot HSE06": 878.9, "HSE06": 877.6}], "agreement": {"margin": 3.0, "all methods": {"on_each_member's_sign": {"agree": 3, "disagree": 0}, "on_each_pair's_order": {"agree": 3, "disagree": 0}}, "r²SCAN against r²SCAN+rVV10": {"on_each_member's_sign": {"agree": 3, "disagree": 0}, "on_each_pair's_order": {"agree": 3, "disagree": 0}, "mean_difference": -42.1, "mean_absolute_difference_as_percent_of_the_mean_size": 4.3, "mean_absolute_difference_in_changes_between_members_as_percent_of_their_mean_size": 5.4}, "PBEsol against r²SCAN+rVV10": {"on_each_member's_sign": {"agree": 3, "disagree": 0}, "on_each_pair's_order": {"agree": 3, "disagree": 0}, "mean_difference": -123.0, "mean_absolute_difference_as_percent_of_the_mean_size": 12.6, "mean_absolute_difference_in_changes_between_members_as_percent_of_their_mean_size": 30.9}, "LDA against r²SCAN+rVV10": {"on_each_member's_sign": {"agree": 3, "disagree": 0}, "on_each_pair's_order": {"agree": 3, "disagree": 0}, "mean_difference": -67.8, "mean_absolute_difference_as_percent_of_the_mean_size": 6.9, "mean_absolute_difference_in_changes_between_members_as_percent_of_their_mean_size": 25.2}, "one-shot HSE06 against r²SCAN+rVV10": {"on_each_member's_sign": {"agree": 3, "disagree": 0}, "on_each_pair's_order": {"agree": 3, "disagree": 0}, "mean_difference": -97.0, "mean_absolute_difference_as_percent_of_the_mean_size": 9.9, "mean_absolute_difference_in_changes_between_members_as_percent_of_their_mean_size": 31.3}, "HSE06 against r²SCAN+rVV10": {"on_each_member's_sign": {"agree": 3, "disagree": 0}, "on_each_pair's_order": {"agree": 3, "disagree": 0}, "mean_difference": -98.4, "mean_absolute_difference_as_percent_of_the_mean_size": 10.1, "mean_absolute_difference_in_changes_between_members_as_percent_of_their_mean_size": 32.9}}}, {"quantity": "the film's gap, in eV", "methods_and_checks": ["Single points, in VASP unless another code is named, on r²SCAN+rVV10 structures that the learned potential PET-MAD searched, at 0 K with static nuclei. One-shot HSE06 is HSE06's energy and levels on r²SCAN+rVV10's orbitals, without self-consistency. The crystals' ionisation energies in HSE06, one-shot or self-consistent, against 9 from photoemission on oxides and GaN: 7% off on average (our mark is 10%), and 3 are too large in size; the changes between them are 71% off (mark 50%), and 24 of 27 go the right way. This missed our marks. A search with twice the effort, from another seed, found a lower form, by over 0.02 J/m², in 3 of 34 films with an ending or moved ions that keep their phase. The largest gain was 0.09 J/m², or 8% of their mean surface energy. The records give the forms so found, but a film with no such start may have missed as much. With hydrogen on the faces, the levels depend on which of several nearly tied arrangements is lowest. In 33 of our first 94 watered films with several forms, those within 0.1 eV of each other differed by over 0.5 eV in the vacuum's step, and by up to 1.9 eV, or 30% of an ionisation energy. One-shot gaps are wider than self-consistent ones by 10% in TiO2, 32% in CeO2, and within 5% of them in our other compounds that had both."], "members": [{"member": "HfO2", "note": "A film that we count as having left this phase is 0.13 J/m² lower in r²SCAN+rVV10. Any faces with which it leaves its phase are passed over, so its faces needn't be those that it has at other thicknesses.", "r²SCAN+rVV10": 3.75, "one-shot HSE06": 4.44, "HSE06": 4.32}, {"member": "ZrO2", "note": "A film that we count as having left this phase is 0.08 J/m² lower in r²SCAN+rVV10.", "r²SCAN+rVV10": 3.63, "one-shot HSE06": 4.65, "HSE06": 4.44}, {"member": "Hf0.5Zr0.5O2", "note": "A film that we count as having left this phase is 0.11 J/m² lower in r²SCAN+rVV10. Any faces with which it leaves its phase are passed over, so its faces needn't be those that it has at other thicknesses. The bare film that its change counts from is only metastable, 0.30 J/m² over one that has left the phase, in r²SCAN+rVV10.", "r²SCAN+rVV10": 3.77, "one-shot HSE06": 4.57, "HSE06": 4.4}], "agreement": {"margin": 0.05, "all methods": {"on_each_member's_sign": {"agree": 3, "disagree": 0}, "on_each_pair's_order": {"agree": 0, "disagree": 2, "too_close_to_tell": 1}}, "one-shot HSE06 against r²SCAN+rVV10": {"on_each_member's_sign": {"agree": 3, "disagree": 0}, "on_each_pair's_order": {"agree": 0, "disagree": 2, "too_close_to_tell": 1}, "mean_difference": 0.837, "mean_absolute_difference_as_percent_of_the_mean_size": 22.5, "mean_absolute_difference_in_changes_between_members_as_percent_of_their_mean_size": 235.7}, "HSE06 against r²SCAN+rVV10": {"on_each_member's_sign": {"agree": 3, "disagree": 0}, "on_each_pair's_order": {"agree": 0, "disagree": 1, "too_close_to_tell": 2}, "mean_difference": 0.67, "mean_absolute_difference_as_percent_of_the_mean_size": 18.0, "mean_absolute_difference_in_changes_between_members_as_percent_of_their_mean_size": 171.4}}}, {"quantity": "the crystal's ionisation energy through the film's faces, as their mean, in eV", "methods_and_checks": ["Single points, in VASP unless another code is named, on r²SCAN+rVV10 structures that the learned potential PET-MAD searched, at 0 K with static nuclei. One-shot HSE06 is HSE06's energy and levels on r²SCAN+rVV10's orbitals, without self-consistency. The crystals' ionisation energies in HSE06, one-shot or self-consistent, against 9 from photoemission on oxides and GaN: 7% off on average (our mark is 10%), and 3 are too large in size; the changes between them are 71% off (mark 50%), and 24 of 27 go the right way. This missed our marks. A search with twice the effort, from another seed, found a lower form, by over 0.02 J/m², in 3 of 34 films with an ending or moved ions that keep their phase. The largest gain was 0.09 J/m², or 8% of their mean surface energy. The records give the forms so found, but a film with no such start may have missed as much. With hydrogen on the faces, the levels depend on which of several nearly tied arrangements is lowest. In 33 of our first 94 watered films with several forms, those within 0.1 eV of each other differed by over 0.5 eV in the vacuum's step, and by up to 1.9 eV, or 30% of an ionisation energy. One-shot gaps are wider than self-consistent ones by 10% in TiO2, 32% in CeO2, and within 5% of them in our other compounds that had both."], "members": [{"member": "HfO2", "note": "A film that we count as having left this phase is 0.13 J/m² lower in r²SCAN+rVV10. Any faces with which it leaves its phase are passed over, so its faces needn't be those that it has at other thicknesses.", "r²SCAN+rVV10": 5.44, "one-shot HSE06": 6.15, "HSE06": 6.04}, {"member": "ZrO2", "note": "A film that we count as having left this phase is 0.08 J/m² lower in r²SCAN+rVV10.", "r²SCAN+rVV10": 5.66, "one-shot HSE06": 6.37, "HSE06": 6.26}, {"member": "Hf0.5Zr0.5O2", "note": "A film that we count as having left this phase is 0.11 J/m² lower in r²SCAN+rVV10. Any faces with which it leaves its phase are passed over, so its faces needn't be those that it has at other thicknesses. The bare film that its change counts from is only metastable, 0.30 J/m² over one that has left the phase, in r²SCAN+rVV10.", "r²SCAN+rVV10": 5.49, "one-shot HSE06": 6.19, "HSE06": 6.07}], "agreement": {"margin": 0.05, "all methods": {"on_each_member's_sign": {"agree": 3, "disagree": 0}, "on_each_pair's_order": {"agree": 2, "disagree": 0, "too_close_to_tell": 1}}, "one-shot HSE06 against r²SCAN+rVV10": {"on_each_member's_sign": {"agree": 3, "disagree": 0}, "on_each_pair's_order": {"agree": 2, "disagree": 0, "too_close_to_tell": 1}, "mean_difference": 0.707, "mean_absolute_difference_as_percent_of_the_mean_size": 12.8, "mean_absolute_difference_in_changes_between_members_as_percent_of_their_mean_size": 4.5}, "HSE06 against r²SCAN+rVV10": {"on_each_member's_sign": {"agree": 3, "disagree": 0}, "on_each_pair's_order": {"agree": 2, "disagree": 0, "too_close_to_tell": 1}, "mean_difference": 0.593, "mean_absolute_difference_as_percent_of_the_mean_size": 10.7, "mean_absolute_difference_in_changes_between_members_as_percent_of_their_mean_size": 9.1}}}, {"quantity": "the mean surface stress, in N/m", "methods_and_checks": ["Single points, in VASP unless another code is named, on r²SCAN+rVV10 structures that the learned potential PET-MAD searched, at 0 K with static nuclei. One-shot HSE06 is HSE06's energy and levels on r²SCAN+rVV10's orbitals, without self-consistency. It hasn't been checked against measurements. A search with twice the effort, from another seed, found a lower form, by over 0.02 J/m², in 3 of 34 films with an ending or moved ions that keep their phase. The largest gain was 0.09 J/m², or 8% of their mean surface energy. The records give the forms so found, but a film with no such start may have missed as much."], "members": [{"member": "HfO2", "note": "A film that we count as having left this phase is 0.13 J/m² lower in r²SCAN+rVV10. Any faces with which it leaves its phase are passed over, so its faces needn't be those that it has at other thicknesses.", "r²SCAN+rVV10": 3.96}, {"member": "ZrO2", "note": "A film that we count as having left this phase is 0.08 J/m² lower in r²SCAN+rVV10.", "r²SCAN+rVV10": 3.75}, {"member": "Hf0.5Zr0.5O2", "note": "A film that we count as having left this phase is 0.11 J/m² lower in r²SCAN+rVV10. Any faces with which it leaves its phase are passed over, so its faces needn't be those that it has at other thicknesses. The bare film that its change counts from is only metastable, 0.30 J/m² over one that has left the phase, in r²SCAN+rVV10.", "r²SCAN+rVV10": 3.56}]}]}